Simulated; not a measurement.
{"step": "Si–H + H in a bond of the channel → bare Si + H₂, in a cell of charge +1", "site": "a dangling bond on Si, backed by one Ge, one O and one Si", "place": "0.6 Å into the Si₀.₇₅Ge₀.₂₅ from interface 1, the upper (001) face of Si₀.₇₅Ge₀.₂₅ under SiO₂", "stack": "HfO₂/SiO₂ on Si₀.₇₅Ge₀.₂₅(001)", "series": ["H that takes the H off one passivated site (at H102, a dangling bond on Si, backed by one Ge, one O and one Si) in a stack of HfO₂/SiO₂ on Si₀.₇₅Ge₀.₂₅(001), by that H", "the step X–H + H in a bond of the channel → bare X + H₂, in a cell of charge +1 (X is the site's own atom), at the dangling bonds in a stack of HfO₂/SiO₂ on Si₀.₇₅Ge₀.₂₅(001)", "X–H + H in a bond of the channel → bare X + H₂, in a cell of charge +1 (X is the site's own atom), at the dangling bond that H102 leaves in a stack of HfO₂/SiO₂ on Si(001), and in stacks of the same bonding, by the channel's share of Ge"], "model": "The clean cell has 289 atoms and is 10.9 × 10.9 Å in the plane. It repeats 16 Å of Si₀.₇₅Ge₀.₂₅, 6 Å of amorphous SiO₂, 10 Å of amorphous HfO₂ and 6 Å of amorphous SiO₂, with no vacuum. The cell is a periodic stack of 16 Å of Si₀.₇₅Ge₀.₂₅(001), at Si's r²SCAN lattice in the plane, and 10 Å of amorphous HfO₂, of about 9.5 g/cm³, with 6 Å of amorphous SiO₂ between them on each side. The alloy is ordered, and its outermost plane on each face is all Si. The channel's two faces have 24 Si–O and 4 Si–H bonds, and 2 Si–Si between their own atoms. The film has just enough oxygen to close every shell. The learned potentials NEP89 and PET-MAD melted the film and cooled it over about 160 ps, with restraints that kept the faces' chosen bonds, the layers and a small dipole, and kept it from crystallising. It was chosen from several such quenches for a clean gap and a weak field in the channel, in r²SCAN, as HfO₂/SiO₂ on Si(001), whose elements were then changed. r²SCAN made and undid 12 defects in it, to let it settle, and relaxed its atoms and its period. A real interface has many local structures, and this is only one model.", "method": "Plane-wave PAW DFT in our DFT code, with waves that fade out about a cutoff of 510 eV and end at 561, the one k-point (¼, ¼, ¼) and 0.01 eV of Gaussian smearing. A model of springs sketched routes for this step, with its possible partners and the sides from which they meet. A learned potential followed those, and proposed 2 routes. The meta-GGA r²SCAN took a single point at each one's top, and relaxed the ends of each, with all atoms free in a fixed lattice. It ran a climbing-image nudged elastic band of five inner images on 2 of them, and the one with about the lowest top is given, with a preference for the named bonds and for low ends. The screened hybrid HSE06 then relaxed that route's ends and band again. The values in the double range-separated hybrid HISS are single points on HSE06's structures. A charge's periodic images are removed by this study's own solution of Komsa and Pasquarello's model for layered dielectrics. A band edge is the bulk's in the same functional, lined up by the potential in its layer. Every functional's start, top and end were solved with a search for lower electronic states. This is one step at one site of one model, and another mechanism can be lower. The energies have no vibrations, tunnelling or temperature.", "known_errors": "Against 10 measured activation energies of H₂'s reaction with dangling bonds and of the H's loss, with zero-point terms, HSE06 was 0.35 eV off on average (16% of their size). That missed our marks, but beat predicting no change between like cases. The others' mean misses were: HISS 0.36 eV (17%), r²SCAN 0.39 eV (18%). At the Si and Ge of a channel, its barriers counted from H₂ in the gas were on average 0.33 eV too low (21%), and its energies to free an H atom 0.48 eV too high (18%). Some of the measured barriers count from H₂ dissolved in the oxide, which could move that first error by 0.1 eV (6%) either way. Those are all in Si, SiGe, SiC or SiO₂, and no other material's, passivant's or step's energy was checked. This stack's HSE06 barrier for holes from amorphous HfO₂ into amorphous SiO₂, as a mean over its interfaces, is 0.54 eV (53%) under the median of 2 laboratories' measurements. In 162 cases drawn at random, a wider search from another seed found a top over 0.1 eV lower in r²SCAN for 11, by up to 1.05 eV (65% of its barrier). In 124 cases, VASP's r²SCAN barrier on the same structures differed by 0.01 eV on average (0.9%). A site alone was relaxed once from the clean stack's structure, with no search for lower forms. ", "conventions": "The reaction energy is the end's less the start's. Each is this route's own local minimum, with the reactants or the products side by side, and their lowest form can lie well under it. Atoms keep their numbers in the clean stack, but for added ones and the site's own H, which follow those, and z runs across the layers. Each near atom is given in one periodic image, so a bond may cross the cell's edge. An IAO charge is an atom's charge in our DFT code's intrinsic atomic orbitals. This thin cell's gap is wider than the bulk's, so it can hold a carrier on atoms that it would leave in a thick layer.", "bonds_in_HSE06": {"broken": ["Ge81–H291", "Si91–H290", "Si91–H291"], "formed": ["Ge81–Si91", "H290–H291"]}, "barrier_eV": {"HSE06": 0.85, "HISS": 0.98, "r²SCAN": 0.83}, "reverse_barrier_eV": {"HSE06": 0.76, "HISS": 0.81, "r²SCAN": 0.75}, "reaction_energy_eV": {"HSE06": 0.1, "HISS": 0.17, "r²SCAN": 0.07}, "eV over the neutral dangling bond alone, H₂ in the gas and a hole at the valence edge of Si₀.₇₅Ge₀.₂₅": {"start": {"HSE06": -0.26, "HISS": -0.45, "r²SCAN": -0.03}, "top": {"HSE06": 0.59, "HISS": 0.53, "r²SCAN": 0.8}, "end": {"HSE06": -0.16, "HISS": -0.28, "r²SCAN": 0.04}}, "agreement_of_the_functionals": {"spread_of_the_barrier": "0.15 eV, or 18% of HSE06's barrier", "all_give_the_reaction_energy_one_sign": true}, "paths": {"HSE06": {"distance_along_it_angstrom": [0.0, 0.1, 1.25, 2.34, 3.12, 4.08, 4.95], "uncorrected_energy_eV": [0.0, 0.0, 0.06, 0.85, 0.22, 0.13, 0.1], "lengths_angstrom": {"Si76–H291": [2.93, 2.92, 3.0, 3.39, 3.82, 3.78, 3.8], "Ge81–Si91": [2.98, 2.99, 3.05, 2.44, 2.32, 2.31, 2.31], "Ge81–H291": [1.65, 1.65, 1.65, 2.03, 2.76, 3.03, 3.11], "Si91–H290": [1.47, 1.47, 1.47, 1.58, 2.03, 2.66, 3.19], "Si91–H291": [1.58, 1.57, 1.56, 1.59, 1.97, 2.48, 2.91], "H290–H291": [2.33, 2.32, 2.08, 1.15, 0.77, 0.75, 0.75]}}, "r²SCAN": {"distance_along_it_angstrom": [0.0, 1.24, 1.67, 2.44, 3.58, 4.41, 5.24], "uncorrected_energy_eV": [0.0, 0.06, 0.12, 0.82, 0.21, 0.12, 0.08], "lengths_angstrom": {"Si76–H291": [2.94, 3.03, 3.14, 3.41, 4.01, 3.87, 3.87], "Ge81–Si91": [2.99, 3.03, 2.83, 2.43, 2.32, 2.31, 2.31], "Ge81–H291": [1.64, 1.65, 1.67, 2.05, 3.01, 3.05, 3.21], "Si91–H290": [1.47, 1.47, 1.47, 1.59, 2.24, 2.85, 3.22], "Si91–H291": [1.58, 1.56, 1.59, 1.59, 2.16, 2.5, 3.05], "H290–H291": [2.32, 2.07, 1.95, 1.15, 0.76, 0.75, 0.74]}}}, "hydrogen's_vibrations_in_r²SCAN": {"moving_atoms_with_all_others_held": ["H290", "H291"], "harmonic_modes_per_cm": {"start": [505, 685, 819, 1001, 2003, 2253], "top": ["1073i", 501, 637, 924, 1747, 1812], "end": [148, 210, 255, 298, 422, 4377]}, "zero_point_energy_to_add_eV": {"barrier": {"H": -0.102, "D": -0.072}, "reverse_barrier": {"H": -0.005, "D": -0.004}, "reaction_energy": {"H": -0.097, "D": -0.068}}}, "rates": {"about": "Estimates as (kT/h) exp(−barrier/kT), with any zero-point term above, and with no entropy or tunnelling. They are for atoms that already lie as at that end, so the supply of a reactant isn't in them. A barrier under 0.15 eV has none, nor has a path with no top between its ends, or an end that is held or that lies over a dip. The isotope ratio is from the harmonic partition functions of the modes above. An error of 0.1 eV is a factor of 18 at 125 °C, and of 6 at 400 °C.", "forward at 125 °C": {"log10_per_second": {"HSE06": 3.5, "HISS": 1.8, "r²SCAN": 3.7}, "spread_in_decades": 1.9, "rate_over_that_with_D_for_every_moving_H": 2.5}, "forward at 400 °C": {"log10_per_second": {"HSE06": 7.5, "HISS": 6.6, "r²SCAN": 7.7}, "spread_in_decades": 1.1, "rate_over_that_with_D_for_every_moving_H": 1.8}, "reverse at 125 °C": {"log10_per_second": {"HSE06": 3.4, "HISS": 2.7, "r²SCAN": 3.5}, "spread_in_decades": 0.8, "rate_over_that_with_D_for_every_moving_H": 2.3}, "reverse at 400 °C": {"log10_per_second": {"HSE06": 7.5, "HISS": 7.1, "r²SCAN": 7.6}, "spread_in_decades": 0.5, "rate_over_that_with_D_for_every_moving_H": 2.1}}, "electrons_in_HSE06": {"gap of Si₀.₇₅Ge₀.₂₅, eV": 0.91, "start": {"iao_charges": {"H290": -0.08, "H291": -0.11, "Si91": 0.89, "Si76": 0.03, "Ge81": 0.04}, "localised orbitals over the valence edge of Si₀.₇₅Ge₀.₂₅": [{"eV": 1.03, "spin": "both", "filling": 0.0, "largest_shares": {"Ge81": 0.12, "H291": 0.05, "Si82": 0.04, "Si90": 0.04}}]}, "top": {"iao_charges": {"H290": -0.01, "H291": 0.13, "Si91": 0.78, "Si76": 0.03, "Ge81": -0.2}}, "end": {"iao_charges": {"H290": 0.03, "H291": -0.03, "Si91": 0.86, "Si76": 0.04, "Ge81": -0.23}, "localised orbitals over the valence edge of Si₀.₇₅Ge₀.₂₅": [{"eV": 0.77, "spin": "both", "filling": 0.0, "largest_shares": {"Si91": 0.34, "Si88": 0.06}}]}}, "ends_in_HSE06": {"start": [{"atom": "H290", "bonds_angstrom": {"Si91": 1.467}}, {"atom": "H291", "bonds_angstrom": {"Si91": 1.577, "Ge81": 1.645}, "bond_angles_degrees": [134.9]}, {"atom": "Si91", "bonds_angstrom": {"H290": 1.467, "H291": 1.577, "O97": 1.617, "Si88": 2.313}, "bond_angles_degrees": [84.4, 100.1, 104.6, 115.6, 115.9, 125.0]}, {"atom": "Si76", "bonds_angstrom": {"Si67": 2.345, "Ge81": 2.349, "Si66": 2.362, "Si84": 2.379}, "bond_angles_degrees": [95.7, 104.6, 111.5, 113.2, 113.5, 116.5]}, {"atom": "Ge81", "bonds_angstrom": {"H291": 1.645, "Si90": 2.348, "Si76": 2.349, "Ge73": 2.393}, "bond_angles_degrees": [90.3, 92.7, 104.7, 118.9, 121.2, 124.7]}], "end": [{"atom": "H290", "bonds_angstrom": {"H291": 0.746}}, {"atom": "H291", "bonds_angstrom": {"H290": 0.746}}, {"atom": "Si91", "bonds_angstrom": {"O97": 1.608, "Si88": 2.286, "Ge81": 2.312}, "bond_angles_degrees": [114.7, 115.0, 123.0]}, {"atom": "Si76", "bonds_angstrom": {"Si67": 2.343, "Ge81": 2.359, "Si66": 2.374, "Si84": 2.38}, "bond_angles_degrees": [102.1, 106.6, 108.6, 110.7, 113.1, 114.9]}, {"atom": "Ge81", "bonds_angstrom": {"Si91": 2.312, "Si90": 2.34, "Si76": 2.359, "Ge73": 2.449}, "bond_angles_degrees": [90.3, 101.0, 112.6, 113.2, 116.7, 119.0]}]}, "near_atoms_in_HSE06_angstrom": {"start": {"H291": [-0.76, -0.06, -1.53], "H290": [-0.34, 0.56, 0.68], "Si91": [-1.5, 0.31, -0.18], "Ge81": [0.41, -1.13, -1.95], "O101": [1.63, -1.68, 0.99], "O97": [-2.37, -1.01, 0.18], "O272": [-0.3, -1.04, 2.68], "Si90": [1.3, -2.56, -0.31], "Si119": [1.22, -1.65, 2.56], "Si76": [1.73, 0.54, -2.95], "O129": [-2.18, 0.88, 2.45], "Si88": [-2.57, 1.91, -1.47], "O98": [0.19, -3.65, 0.15], "Si217": [-1.76, -0.52, 3.22], "Si84": [2.91, 1.88, -1.39], "O103": [1.13, 3.6, 1.23], "O106": [3.75, 0.37, 1.29], "Ge73": [-1.21, -2.46, -3.1], "O236": [2.47, -0.83, 3.2], "Si94": [-3.54, -2.11, -0.27], "Si92": [1.91, 3.73, -0.23], "O205": [-1.01, 3.2, 2.77], "Si175": [-2.45, 2.47, 2.77], "Si75": [-1.12, 3.13, -2.89], "Si67": [0.22, 1.77, -4.27], "Si275": [-0.06, 4.32, 2.1], "Ge80": [-3.88, 0.43, -2.86], "Si70": [-2.52, -0.92, -4.3], "Si66": [3.02, -0.94, -4.27]}, "top, those over 0.1 Å from the start": {"H291": [0.0, 0.0, 0.0], "H290": [-0.61, 0.73, 0.65], "Si91": [-1.5, 0.12, -0.52], "Ge81": [0.29, -0.99, -1.75], "Si88": [-2.54, 1.88, -1.58], "Ge73": [-1.23, -2.39, -3.03]}, "end, those over 0.1 Å from the start": {"H291": [0.84, 0.77, 0.82], "H290": [0.62, 1.32, 1.27], "Si91": [-1.54, 0.02, -0.69], "Ge81": [0.29, -0.98, -1.7], "O101": [1.74, -1.78, 1.0], "O97": [-2.52, -0.99, 0.07], "Si76": [1.64, 0.54, -2.89], "Ge73": [-1.21, -2.39, -3.03], "Si94": [-3.65, -2.18, -0.3]}}, "other_routes_in_r²SCAN": ["Its top lies 0.06 eV over the given one's."], "run_times": ["r²SCAN relaxation in our DFT code (289 atoms): 197 s on 16 vCPUs (AMD EPYC).", "r²SCAN single point with a search for lower states in our DFT code, 5 runs (288 to 290 atoms): 242 to 583 s each on 32 vCPUs (AMD EPYC, Intel Xeon).", "sketches of the reaction's routes from a model of springs: 3 s on 2 vCPUs (Intel Xeon).", "searches for saddles and their ends with a learned potential, and not DFT (290 atoms): 38 s on one shared H100.", "r²SCAN single point in our DFT code, 2 runs (290 atoms): 87 to 115 s each on 16 vCPUs (AMD EPYC, Intel Xeon).", "r²SCAN relaxation of a reaction's end in our DFT code, 4 runs (290 atoms): 167 to 290 s each on 16 vCPUs (AMD EPYC, Intel Xeon).", "r²SCAN elastic band in our DFT code, 2 runs (290 atoms): 952 to 986 s each on 32 vCPUs (AMD EPYC, Intel Xeon).", "r²SCAN relaxation of a reaction's end in our DFT code (288 atoms): 295 s on 32 vCPUs (Intel Xeon).", "HSE06 relaxation in our DFT code (289 atoms): 642 s on 32 vCPUs (AMD EPYC).", "HSE06 single point with a search for lower states in our DFT code, 5 runs (288 to 290 atoms): 63 to 87 s each on one H200.", "HSE06 relaxation of a reaction's end in our DFT code, 3 runs (288 to 290 atoms): 23 to 37 s each on one H200.", "HSE06 elastic band in our DFT code (290 atoms): 172 s on one H200.", "HISS single point with a search for lower states in our DFT code, 4 runs (288 to 290 atoms): 80 to 106 s each on one H200.", "HISS single point with a search for lower states in our DFT code (289 atoms): 105 s on one H100.", "r²SCAN displacements of hydrogen in our DFT code, 3 runs (290 atoms): 546 to 1,446 s each on 16 vCPUs (AMD EPYC, Intel Xeon)."]}